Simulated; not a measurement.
{"formula": "Ce2CoSi3", "space_group": "P6/mmm", "property": "surface energy and work function", "of": {"face": "(0 0 0 1)", "terminations": ["2 Ce, with CoSi3 at 2.10 Å beneath it as cut", "CoSi3, with 2 Ce at 2.10 Å beneath it as cut"]}, "method": {"name": "r²SCAN on a slab", "program": "dft"}, "notes": ["The cut breaks 32.2 Ce–Si (3.11 to 3.17 Å) and 10.7 Ce–Co (3.13 Å) bonds per nm², for the two new faces together.", "The slab's two sides differ, so its energy and stress are their means, and any pair of numbers is in the order of the terminations.", "The slab is bare and stoichiometric. A learned potential (PET-OMat) chose its cut and starting positions, from which r²SCAN relaxed it, with its middle held.", "The remaining notes are on the crystal's structure and ground state.", "r²SCAN leaves the 4f electron of trivalent Ce at the Fermi level, which can make an insulator a metal. A partly filled 4f shell has several states in r²SCAN, and a calculation can end in one that is up to 0.1 eV per atom above the lowest.", "r²SCAN can give a metal moments that are too large, or that the real one lacks, and can choose the wrong order."], "caution": "Some of these results are doubtful; see the notes after them.", "structure": {"cell": {"a": 8.032, "c": 4.201}, "sites": [["Ce", "1a", 0, 0, 0], ["Ce", "3f", 0.5, 0, 0], ["Co", "2d", "1/3", "2/3", 0.5], ["Si", "6m", 0.1709, 0.3418, 0.5]], "relaxed_in": "r²SCAN", "starting_structure": "a measured one from the Crystallography Open Database", "slab": {"atoms": 36, "thickness_A": 12.6, "surface_cell": {"a": 8.03, "b": 8.03, "gamma": 120.0}}}, "values": {"mean_surface_energy_J_per_m2": null, "work_function_eV": null}, "ground_state": {"method": "r²SCAN", "program": "dft", "energy_above_hull_meV_per_atom": 0, "magnetic_order": "ferrimagnetic", "kind_of_order_is_decided_in_this_method": false}, "notes_on_the_results": {"notes": ["Those differ slightly, which adds to the error of any difference between the runs, and can by itself fail a check.", "The slab, or the cell that it's set against, may not have kept the crystal's state of spins and orbitals. So its figures are unreliable, and none is given as a value.", "The remaining notes are on the crystal's structure and ground state.", "Learned potentials relaxed some other structures of this formula and put them higher, and DFT didn't calculate them, so one may still be lower.", "The magnetic order is undecided, since the lowest states are too close to rank with confidence."], "on_the_method": {"known_error": "None applies, since it gives no value."}}, "run_times": {"this_property": ["The learned potential PET-OMat, first guess at the structure, which DFT may not use (12 atoms): 10 s on 4 vCPUs (AMD EPYC).", "The learned potential PET-OMat, screening and relaxations of candidate slabs, 3 runs (at most 96 atoms): from 42 s (1 face) to 4.5 min (11 faces) on 16 vCPUs (AMD EPYC), summing to 6.0 min.", "r²SCAN relaxation in a fixed cell (48 atoms, 25 k-points, spin-polarised, cell with vacuum, 6 steps): 6.3 min on 16 vCPUs (Intel Xeon).", "r²SCAN single point, 2 runs (spin-polarised): 2.1 min (48 atoms, 49 k-points, cell with vacuum) and 2.5 min (12 atoms, 1,225 k-points) on 16 vCPUs.", "r²SCAN relaxation in a fixed cell, 2 runs (25 k-points, spin-polarised, cell with vacuum): 25 min (36 atoms, 6 steps) and 68 min (48 atoms, 8 steps) on 16 vCPUs.", "r²SCAN relaxation in a fixed cell (36 atoms, 25 k-points, spin-polarised, cell with vacuum, 6 steps): 2.0 h on 32 vCPUs (Intel Xeon).", "r²SCAN single point, with its SCF unconverged, 2 runs (49 k-points, spin-polarised, cell with vacuum): 51 min (48 atoms) and 78 min (36 atoms) on 16 vCPUs (Intel Xeon).", "r²SCAN single point, 2 runs (49 k-points, spin-polarised, cell with vacuum): 69 min (36 atoms) and 73 min (48 atoms) on 32 vCPUs (Intel Xeon).", "r²SCAN single point, 3 runs (spin-polarised): from 1.8 min (12 atoms, 784 k-points) to 27 min (36 atoms, 49 k-points, cell with vacuum) on 16 vCPUs, summing to 41 min.", "r²SCAN relaxation in a fixed cell, with its SCF unconverged, 2 runs (36 atoms, 25 k-points, spin-polarised, cell with vacuum): 21 to 27 min each on 16 vCPUs (Intel Xeon).", "Together these used 228 vCPU-hours.", "These runs were for 4 cuts of its faces together."]}}